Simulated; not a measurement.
{"formula": "AlIrO4", "space_group": "Cmmm", "property": "magnetic ground state among collinear orders", "method": {"name": "r²SCAN", "program": "The DFT code, and the DFT code for spin–orbit coupling, in r²SCAN's locally collinear form", "known_error": "On oxides and halides that come out as metals without a U in our tests, it told rightly whether a magnet has a net moment or is an antiferromagnet in 25 of 44, and gave moments to 32 of 38 that have no magnetic order. Its competing phases and elements may have used one too. Put on one zero, their energies agreed within 0.13 meV per atom in nine of ten, but about one magnetic run in fifty ended in another state."}, "notes": ["The moments are spins alone, and a site's is that within a sphere whose radius is about 0.4 of its atom's shortest bond. That holds only a third to three quarters of a 4d or 5d ion's spin.", "A label such as O1 counts that element's sites, in the structure's order.", "The values with spin–orbit coupling rest on a further run, with no atom moved and the spins started along c. All the others leave it out.", "The ground state's two gaps alone don't show whether spin–orbit coupling has inverted the bands.", "Without a U, r²SCAN can turn an insulating oxide or halide with moments into a metal.", "The magnetic orders were compared without spin–orbit coupling, which is strong on Ir, and can change which is lowest.", "r²SCAN can give a metal moments that are too large, or that the real one lacks, and can choose the wrong order."], "caution": "Some of these results are doubtful; see the notes after them.", "values": {"magnetic_order": "antiferromagnetic", "kind_of_order_is_decided_in_this_method": true, "net_moment_μB_per_formula_unit": 0.0, "site_moments_μB": {"Ir": [0.67, -0.67], "O1": [0.13, -0.13]}, "with_spin_orbit": {"sizes_of_spin_moments_μB": {"Ir": 0.55}}, "without_it_on_the_same_k_points": {"sizes_of_spin_moments_μB": {"Ir": 0.68}}, "list_of_orders": [{"order": "the ground state's order (spins opposed in all of the Ir–Ir pairs at 3.02 Å and none at 4.42 Å)", "energy_meV_per_magnetic_atom": -81}, {"order": "spins opposed in all of the Ir–Ir pairs at 3.02 Å and half at 4.42 Å", "energy_meV_per_magnetic_atom": -67}, {"order": "spins opposed in all of the Ir–Ir pairs at 3.02 Å and all at 4.42 Å", "energy_meV_per_magnetic_atom": -47}, {"order": "spins opposed in half of the Ir–Ir pairs at 3.02 Å and none at 4.42 Å (0.4 μB on Ir)", "energy_meV_per_magnetic_atom": -27}, {"order": "parallel spins (0.4 μB on Ir)", "energy_meV_per_magnetic_atom": 0}]}, "structure": {"cell": {"a": 6.226, "b": 6.291, "c": 3.018}, "sites": [["Al", "2a", 0, 0, 0], ["Ir", "2c", 0.5, 0, 0.5], ["O", "4h", 0.1907, 0, 0.5], ["O", "4i", 0, 0.3019, 0]], "relaxed_in": "r²SCAN", "starting_structure": "a calculated one, made by putting other elements into a structure from the Materials Project or the Crystallography Open Database and relaxing it with the learned potential PET-OMat"}, "ground_state": {"method": "r²SCAN", "program": "The DFT code, and the DFT code for spin–orbit coupling, in r²SCAN's locally collinear form", "energy_above_hull_meV_per_atom": 41}, "notes_on_the_results": {"notes": ["By their coarse meshes of k-points, the list's energies can be several meV off.", "The crystal lies 41 meV per atom above another structure of this formula, one from Alexandria in space group I4_1md.", "Spins are opposed in all of the Ir–Ir pairs at 3.02 Å. The spins form alternating (001) layers, 3.0 Å apart.", "This is the lowest state found from eight collinear starts. The list's distances and energies, per Ir, are from rougher runs with fewer k-points, on the structure relaxed from parallel spins. With the two compared states relaxed and with the full k-points, this state lies 84 meV per Ir below parallel spins. The list leaves out further states, from −24 up.", "By the formula's charges, its Ir has four 5d electrons, and in an octahedron spin–orbit coupling usually leaves such an ion with no moment (J = 0). So the real crystal may well have no moments on Ir, and no order of them. In our tests K₂OsBr₆ and Ba₂YIrO₆ kept their moments even with the coupling, though both are really non-magnetic (Warzanowski et al., doi:10.1103/PhysRevB.108.125120, 2023; and Hammerath et al., arXiv:1707.06027, 2017).", "The run with the coupling has a gap of 0.23 eV, and the ground state has none without it, where one under 0.05 eV counts as none.", "With spin–orbit coupling, Ir's spin density can point many ways within each atom, and r²SCAN has no unique form for that. The run with it takes the locally collinear form, which follows the spin's direction at each point. The gap and Ir's spin can depend strongly on that choice, and on the code. The projected form, which is the DFT code's default and takes only the spin along one axis, tends to give narrower gaps, and the multicollinear form wider ones. None is known to be the most accurate.", "The integral of the spin density's size, whatever its direction, is 1.20 μB per formula unit with the coupling and 1.38 without it."]}}